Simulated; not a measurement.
{"material": "amorphous Ge₂₄Si₁₆Sb₁₅Te₄₅", "family": "selector and phase-change alloys", "design": {"base": "Te", "second": "Ge", "second_percent": 24, "third": "Si", "third_percent": 16, "fourth": "Sb", "fourth_percent": 15}, "nominal_atomic_percent": {"Ge": 24.0, "Sb": 15.0, "Si": 16.0, "Te": 45.0}, "method": "One cell of this glass, which learned potentials quenched from the melt and DFT then relaxed. One cell's values scatter about the glass's. The melts were cooled under a load, which was chosen to bring six trial glasses near their measured densities. So fast a quench leaves more disorder than a real glass has, and the composition may really crystallise or unmix. VASP then calculated the cells in r²SCAN+rVV10 at one k-point, without spin. A learned potential proposes how the ions follow a strain or a field, and directions in which it slides are pinned. That can leave one cell's modulus a fifth too high. The moduli are Voigt's averages, an upper bound. Neighbours are counted within 0.4 Å of the sum of their covalent radii but not across four-membered rings, and their means are over the atoms. The mean bond length averages each kind of bond's median. The formation energy is from the elements' crystals and molecules, with no correction. The electrons' responses are plain r²SCAN's. The spectrum is of independent electrons on a finer mesh, with the empty bands raised by HSE06's shift. Tauc's line is fitted where α is 100,000 to 400,000 per cm. The index is at 1550 nm, from that spectrum alone. The index leaves out the defects' absorption, below the Tauc gap or under 0.25 eV in r²SCAN. A nearly gapless cell's index can be a fifth from the others'.", "check_against_measurements": {"summary": "Against measurements on chalcogenide films and glasses, this method's mean error, and its root-mean-square error in a change, were: density 3% low and 4% (32 cases, and 1 with no value); Young's modulus 14% low and 20% (32 cases); index 7% high and 11% (18 cases); dielectric constant κ 4% high and 24% (8 cases, and 2 with no value); Tauc gap 22% low and 29% (27 cases). Over amorphous materials of all sorts, they were 1% high and 2% for 50 bond lengths, and 1% high and 13% for 53 coordination numbers. Between like materials the Tauc gap did no better than predicting no change. There were too few cases to judge dielectric constant κ. No formation energy or thermal conductivity was compared.", "properties": {"density": {"bar": "met", "least_change_taken_as_resolved": "10%"}, "Young's modulus": {"bar": "missed, with an error in a change of 20%, against a bar of 13% and 44% for predicting no change", "least_change_taken_as_resolved": "22%"}, "refractive index": {"bar": "missed, with an error in a change of 11%, against a bar of 3.5% and 22% for predicting no change", "least_change_taken_as_resolved": "13%"}, "mean bond length": {"bar": "missed, with an error in a change of 2.7% among films, against a bar of 2% and 22% for predicting no change", "least_change_taken_as_resolved": "4%"}, "mean coordination number": {"bar": "missed, with an error in a change of 13% (15% among films), against a bar of 10% and 69% for predicting no change", "least_change_taken_as_resolved": "17%"}}, "failed": {"Tauc gap, between like materials": "an error in a change of 29%, against a bar of 9% and 24% for predicting no change"}}, "atoms_in_the_cell": {"Ge": 24, "Sb": 14, "Si": 16, "Te": 44}, "density_g_per_cm3": 5.247, "youngs_modulus_gpa": 34.04, "mean_coordination": 3.0, "mean_bond_length_angstrom": 2.637, "formation_energy_ev_per_atom": 0.071, "bulk_modulus_gpa": 25.207, "shear_modulus_gpa": 13.35, "failures": [], "structure_from_the_learned_potential": {"cubic_cell_side_angstrom": 14.479, "positions_angstrom": {"Ge": [[2.73, 8.897, 7.473], [10.209, 4.657, 14.44], [1.867, 5.238, 3.133], [12.376, 6.353, 3.753], [12.987, 10.665, 13.431], [3.669, 5.894, 1.526], [1.099, 10.205, 2.94], [13.892, 12.31, 11.772], [8.727, 14.444, 13.131], [4.0, 2.141, 7.062], [4.658, 3.797, 5.411], [9.043, 11.927, 13.738], [7.873, 12.864, 5.879], [13.645, 4.029, 6.899], [8.018, 3.27, 8.09], [2.841, 10.373, 11.227], [7.768, 9.231, 11.151], [6.387, 8.246, 9.201], [1.446, 4.967, 7.343], [12.361, 13.354, 3.927], [9.986, 8.012, 6.938], [12.08, 3.088, 8.625], [11.13, 4.937, 10.335], [4.319, 9.763, 9.24]], "Sb": [[7.796, 3.611, 10.795], [9.772, 1.524, 11.21], [9.836, 8.861, 1.19], [7.724, 1.186, 0.86], [5.551, 1.745, 10.703], [10.602, 0.775, 2.155], [6.763, 5.074, 6.524], [13.758, 9.129, 6.024], [2.91, 3.491, 9.084], [11.612, 3.083, 12.759], [12.4, 0.636, 14.455], [11.301, 8.435, 12.663], [14.222, 3.116, 11.504], [2.14, 8.491, 13.066]], "Si": [[5.173, 13.715, 3.33], [10.958, 12.129, 6.911], [8.002, 7.246, 0.252], [0.322, 3.907, 1.728], [0.219, 1.637, 0.857], [3.132, 4.871, 13.842], [1.098, 1.54, 13.137], [6.033, 11.383, 6.311], [1.211, 13.972, 11.844], [13.339, 1.3, 9.862], [10.744, 3.332, 1.963], [7.582, 5.2, 1.355], [12.75, 4.113, 2.897], [3.261, 0.586, 3.646], [2.818, 5.362, 5.385], [6.326, 8.882, 0.481]], "Te": [[7.485, 10.133, 2.35], [4.001, 6.314, 12.022], [8.516, 6.892, 12.285], [5.715, 13.617, 0.876], [4.76, 12.174, 8.329], [7.176, 9.125, 6.754], [6.246, 1.097, 7.999], [10.22, 7.808, 3.772], [11.742, 9.981, 8.063], [6.648, 3.679, 14.068], [3.745, 8.544, 1.018], [0.428, 10.489, 10.204], [2.461, 0.336, 6.023], [11.475, 12.059, 0.547], [4.621, 11.377, 4.184], [0.295, 7.488, 3.256], [10.188, 2.306, 6.962], [8.994, 13.03, 8.214], [3.391, 12.779, 12.181], [9.223, 6.329, 8.898], [1.263, 14.225, 2.263], [3.495, 2.356, 13.575], [4.33, 2.796, 2.982], [9.885, 10.911, 11.314], [7.044, 0.483, 4.57], [12.016, 6.528, 0.424], [1.396, 10.905, 6.398], [5.833, 6.153, 2.965], [12.026, 13.658, 10.498], [0.832, 10.763, 0.222], [9.942, 11.785, 4.567], [8.778, 4.141, 3.341], [12.814, 7.017, 10.724], [6.076, 10.306, 12.882], [12.988, 10.6, 3.602], [3.779, 7.697, 5.356], [12.876, 13.674, 6.55], [0.647, 5.363, 14.12], [6.766, 13.833, 11.547], [0.986, 7.246, 8.534], [12.155, 6.108, 6.357], [1.19, 0.306, 9.405], [13.727, 2.582, 4.697], [5.063, 5.454, 8.78]]}}, "structure_relaxed_by_dft": {"cubic_cell_side_angstrom": 14.439, "positions_angstrom": {"Ge": [[2.794, 8.892, 7.369], [10.228, 4.604, 0.275], [1.932, 5.106, 3.092], [12.295, 6.388, 3.596], [12.967, 10.698, 13.332], [3.683, 5.894, 1.482], [1.033, 10.15, 2.973], [13.839, 12.395, 11.723], [8.793, 14.413, 13.123], [4.043, 2.116, 7.033], [4.671, 3.762, 5.368], [9.07, 11.91, 13.764], [7.871, 12.838, 5.819], [13.595, 4.1, 7.006], [8.078, 3.277, 8.01], [2.861, 10.371, 11.134], [7.75, 9.292, 11.101], [6.404, 8.217, 9.164], [1.487, 4.929, 7.348], [12.375, 13.276, 3.839], [10.043, 8.083, 6.921], [11.983, 3.124, 8.701], [10.999, 5.004, 10.432], [4.353, 9.747, 9.167]], "Sb": [[7.729, 3.633, 10.769], [9.773, 1.612, 11.197], [9.658, 8.89, 1.276], [7.662, 1.114, 0.896], [5.613, 1.621, 10.643], [10.545, 0.691, 2.19], [6.803, 5.036, 6.409], [13.752, 8.962, 6.113], [3.004, 3.462, 9.079], [11.571, 3.028, 12.942], [12.316, 0.558, 14.425], [11.276, 8.504, 12.631], [14.134, 3.177, 11.559], [2.05, 8.483, 12.916]], "Si": [[5.094, 13.663, 3.262], [11.024, 12.08, 6.882], [7.91, 7.263, 0.204], [0.284, 3.874, 1.722], [0.161, 1.612, 0.851], [3.067, 4.893, 13.772], [1.066, 1.558, 13.109], [6.018, 11.381, 6.279], [1.228, 14.006, 11.803], [13.282, 1.377, 9.864], [10.769, 3.226, 2.206], [7.786, 5.114, 1.139], [12.772, 4.079, 3.029], [3.207, 0.593, 3.633], [2.838, 5.319, 5.366], [6.187, 8.854, 0.451]], "Te": [[7.277, 10.086, 2.392], [3.904, 6.325, 11.915], [8.514, 6.947, 12.203], [5.535, 13.552, 0.805], [4.742, 12.182, 8.301], [7.165, 9.13, 6.728], [6.309, 1.063, 7.933], [9.919, 7.593, 3.754], [11.765, 9.987, 8.157], [6.636, 3.561, 13.942], [3.631, 8.538, 0.952], [0.432, 10.524, 10.174], [2.442, 0.342, 6.024], [11.479, 11.941, 0.646], [4.529, 11.367, 4.201], [0.384, 7.412, 3.425], [10.243, 2.239, 6.934], [9.028, 13.012, 8.143], [3.408, 12.784, 12.081], [9.195, 6.25, 8.764], [1.131, 14.197, 2.353], [3.461, 2.39, 13.492], [4.272, 2.803, 2.925], [9.876, 10.942, 11.295], [7.026, 0.452, 4.443], [11.956, 6.61, 0.5], [1.354, 10.872, 6.356], [5.912, 6.083, 2.783], [11.971, 13.663, 10.387], [0.813, 10.728, 0.21], [9.915, 11.678, 4.575], [8.634, 3.953, 3.327], [12.735, 7.118, 10.673], [6.053, 10.328, 12.852], [12.879, 10.376, 3.701], [3.81, 7.638, 5.272], [12.916, 13.656, 6.483], [0.555, 5.382, 14.084], [6.912, 13.7, 11.438], [1.122, 7.231, 8.522], [12.01, 6.061, 6.239], [1.169, 0.428, 9.373], [13.857, 2.643, 4.812], [5.119, 5.469, 8.674]]}}, "run_times": ["melt and quench on a learned NEP in LAMMPS, and an anneal on PET-MAD-S 1.6, 6 runs (98 to 102 atoms): 687 to 723 s each on 4 vCPUs (Intel Xeon).", "r²SCAN+rVV10 relaxation in VASP, 6 runs (98 to 102 atoms): 450 to 1,267 s each on 16 vCPUs (AMD EPYC, Intel Xeon).", "r²SCAN response to a field in VASP, 4 runs (98 to 102 atoms): 1,453 to 3,484 s each on 16 vCPUs (AMD EPYC, Intel Xeon).", "r²SCAN+rVV10 force constants in VASP, 4 runs (98 to 102 atoms): 377 to 644 s each on 16 vCPUs (AMD EPYC, Intel Xeon).", "r²SCAN+rVV10 elastic constants in VASP, 6 runs (98 to 102 atoms): 763 to 1,511 s each on 16 vCPUs (AMD EPYC, Intel Xeon).", "HSE06 levels in VASP, 4 runs (98 to 102 atoms): 173 to 292 s each on 16 vCPUs (AMD EPYC).", "r²SCAN optical spectrum in VASP, 4 runs (98 to 102 atoms): 428 to 590 s each on 16 vCPUs (AMD EPYC, Intel Xeon)."]}